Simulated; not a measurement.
{"formula": "MgGa4O7", "space_group": "C2/c", "property": "point defect", "of": {"defect": "F on O's site", "site": ["O", "8f", 0.1014, 0.2414, 0.6141]}, "method": {"name": "r²SCAN supercell at one k-point, searched from several starting structures in PBEsol, corrected for its size, and set against HSE06's band edges", "program": "VASP 6.6.1, with our DFT code for the band edges and the permittivity, and pydefect 0.10.1 for the correction"}, "notes": ["The remaining notes are on the crystal's structure and ground state.", "The gap in r²SCAN is typically 20 to 30% too narrow, by our tests."], "caution": "Some of these results are doubtful; see the notes after them.", "values": {"host_band_gap_eV": 4.5, "stable_charges": [1, -1], "transition_levels": [{"charges": "+1/-1", "above_valence_band_eV": 4.08, "below_conduction_band_eV": 0.42}], "formation_energy_with_fermi_level_at_valence_band_top_eV": {"+1": -2.48, "-1": 5.68}, "formation_energy_with_fermi_level_in_mid_gap_eV": -0.23, "growth_for_these_energies": {"favours_the_defect": "most", "chemical_potentials_from_elements_at_0_K_eV": {"F": -4.28, "O": -3.36}, "in_equilibrium_with": ["the phases into which the crystal would decompose, in its place", "solid MgGa₂O₄ from OQMD", "solid MgF₂ from the Materials Project", "solid GaO from our own calculations"]}}, "structure": {"cell": {"a": 12.581, "b": 8.856, "c": 5.471, "beta": 104.97}, "sites": [["Mg", "4e", 0, 0.2194, 0.25], ["Ga", "8f", 0.1212, 0.4359, 0.7133], ["Ga", "8f", 0.1465, 0.0836, 0.8319], ["O", "4e", 0, 0.4541, 0.25], ["O", "8f", 0.1014, 0.2414, 0.6141], ["O", "8f", 0.1053, 0.0849, 0.1302], ["O", "8f", 0.1994, 0.4364, 0.0553]], "relaxed_in": "r²SCAN", "starting_structure": "a guess, made by putting other elements into another crystal's structure, and relaxing or resizing it with learned potentials"}, "ground_state": {"method": "r²SCAN", "program": "our DFT code", "energy_above_hull_meV_per_atom": 41, "magnetic_order": "none"}, "notes_on_the_results": {"notes": ["Charges from +1 to −1 were calculated, in a supercell of 96 atoms whose images lie 10.4 Å apart. There, at one mean-value k-point, away from Γ, VASP relaxed 14 defect structures with PBEsol, and then, with r²SCAN, the best at each charge that the defect held. A relaxation stops, often at its first step in the second functional, once it is predicted to gain under 4 meV more in the first or 8 meV in the second, and that gain is counted. One that runs out of steps may have up to 50 meV left. The size correction (after Kumagai and Oba) uses a static permittivity of 6 to 26 by axis. Of three sites it is on the one that is lowest at a charge of +1, by 0.27 and 0.47 eV in PBEsol. Its other charges were started only there, and on another site its levels may differ. Of the four sites that O has, only three were calculated.", "Aligned by the mean electrostatic potential, HSE06's valence-band top lies 0.81 eV below r²SCAN's, and its conduction-band bottom 0.37 eV above r²SCAN's, whose gap is 3.33 eV with the supercell's settings. Unless it is said below, a deep level stays put while those edges move, so its depth changes by that edge's shift.", "The level (+1/−1) takes more than one electron at once (negative U), and there the charge 0 lies 0.37 eV higher with its electron self-trapped (and its self-interaction taken out).", "At a charge of +1, it has 2 Ga at 1.97 Å and 1 Mg at 2.27 Å, where O had 2 Ga at 1.80 to 1.83 Å and 1 Mg at 2.08 Å. At a charge of −1, it has 1 Mg at 1.96 Å and 1 Ga at 2.03 Å, where O had 2 Ga at 1.80 to 1.83 Å and 1 Mg at 2.08 Å (of which 1 Ga is now 2.76 Å away), and lies 1.4 Å off the site.", "These energies put the crystal 41 meV per atom above its competing phases of other formulas, so it is taken as level with them, which narrows the chemical potentials' range or fixes them.", "These further numbers aren't settled. The distortion that traps the electron costs 1.90 eV, so that its light would peak at 2.55 eV.", "With the Fermi level at the valence-band top, the formation energy is 1.96 eV at a charge of 0. By these runs that charge is never stable.", "F₂ and O₂ are taken as no richer than at 1000 K and 1 bar, and all else is at 0 K. With the Fermi level less than 2.48 eV above the valence-band top its energy is below zero, so it would form until it had pushed the Fermi level back.", "Only the nearest neighbours are listed, so longer bonds may be left out. HSE06 often makes so wide a gap too narrow, by a few tenths of an eV or, in the widest, by over 2 eV, so levels may lie further from one edge or both than is given, and one just inside the true gap may be missed. The edges' error also passes into the formation energies of charged states, and of those with a shallow or localised carrier."], "on_the_method": {"known_error": "Twenty donors' levels were 0.15 eV from measured ones on average, but the seven deeper than 0.1 eV were 0.4 off and the worst 1.4; formation energies were 0.5 eV off for Schottky and Frenkel pairs, nearly all in halides, and a like calculation of neutral oxygen vacancies was 0.8 eV off."}}, "run_times": {"this_property": ["Our DFT code, r²SCAN single point (24 atoms, 36 k-points): 10 s on 4 vCPUs (Intel Xeon).", "Our DFT code, HSE06 single point with band energies (24 atoms, 30 k-points, bands at 2 k-points): 93 s on 16 vCPUs (Intel Xeon).", "Our DFT code, r²SCAN single point with band energies (24 atoms, 64 k-points, bands at 4 k-points): 21 s on 4 vCPUs (Intel Xeon).", "Our DFT code, r²SCAN DFPT Γ-point phonons, permittivity and Born charges with their ground state (24 atoms, 36 k-points, further k-points of its own for the field's response): 65 s on 16 vCPUs (AMD EPYC).", "pydefect, finite-size charge corrections, 17 runs: 2 to 6 s each on 4 vCPUs (AMD EPYC), summing to 57 s.", "Its runs, timed or not, include those on the perfect crystal, and any on an element, but not those behind its hull of competing phases."]}}